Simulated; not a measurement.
{"material": "amorphous Zr₀.₆Ge₀.₄O₂ on 4H-SiC", "family": "amorphous insulators on GaN and silicon carbide", "design": {"channel": "4H-SiC", "host": "Zr", "guest": "Ge", "share": 0.4, "nitrogen": 0}, "what": "band alignment of amorphous Zr₀.₆Ge₀.₄O₂ on 4H-SiC(0001)", "method": "The line-up is the mean of 10 stacks in r²SCAN, and the insulator's edges are the median of 6 vibrating cells in dielectric-dependent PBE0. All were quenched with the learned potential PET-MAD. The channel's edges are HSE06's, with spin–orbit coupling. The code is our DFT code, but for the channel's lattice and spin–orbit shift and the permittivity, which are VASP's. The interfaces are abrupt, with no interlayer. A stack has a gap if r²SCAN gives it over 0.3 eV at its one k-point. The others are averaged in, and the barriers are unsound if they are the majority. The optical permittivity is from r²SCAN in VASP.", "check_against_measurements": {"summary": "Barriers for holes were compared with 18 photoemission values from three groups, mostly of simple oxides on GaN. A change of insulator within one group's values was 0.63 eV off, against 1.03 eV for predicting no change, but among the metal oxides alone it was hardly better than predicting no change. Barriers for electrons failed the same check (1.6 eV off, no better than no change), and oxynitrides, the interface's own dipole and the other properties are unchecked.", "properties": {"barrier for holes": {"bar": "missed, with an error in a change of 0.63 eV, where 0.5 was allowed and predicting no change gives 1.03", "least_change_taken_as_resolved": "0.65 eV"}}, "failed": {"barrier for electrons": "an error in a change of 1.63 eV, against a bar of 0.50 and 1.60 for predicting no change"}}, "known_limit": "Against 12 measured cases on GaN and SiC, ten of this method's conduction edges were within about 0.8 eV, as often high as low. MgO's was about 3 eV too low, and that of an oxide of Al and Ti 1.5 eV too high. So a change in the barrier for electrons between insulators was no better than predicting none.", "caveats": ["By our own rule, a cell is partly crystallised if its cations' strongest Bragg peak is over half a perfect crystal's. Glassy ones have 0.15 to 0.4 of it, and some lie between.", "The hybrid's gaps of these glasses can miss those of real films by about 2 eV either way. Silica's is 9.9 eV against a measured 8.9 (Afanas'ev and Stesmans, 2000), and MgO's barriers on GaN are 2.3 eV for holes and 0.1 for electrons, against a measured 1.2 and 2.8 (Supardan and colleagues, 2019)."], "percent_of_stacks_with_a_gap": 100.0, "channel_gap_ev": 3.137, "values": {"electron_barrier_ev": 0.405, "hole_barrier_ev": 2.58, "insulator_gap_ev": 6.122, "density_g_cm3": 4.411, "optical_permittivity": 3.537}, "standard_errors_of_sampling": {"electron_barrier_ev": 0.136, "hole_barrier_ev": 0.108, "insulator_gap_ev": 0.182, "density_g_cm3": 0.053, "optical_permittivity": 0.05}, "partly_crystallised_but_counted_with_the_rest": {"stacks": "0 of 10", "cells_of_the_glass": "0 of 6"}, "definitions": "The barrier for holes is the channel's valence edge less the insulator's, and that for electrons is the insulator's conduction edge less the channel's. By our own rule, the glass's valence edge passes over one filled level for every 20 anions, which in oxides usually puts it 0.2 to 0.7 eV under the highest, and with nitrogen can put it further. Its conduction edge passes over up to as many empty levels that are spread over fewer than ten atoms.", "run_times": ["r²SCAN and HSE06 on the channel's crystal in our DFT code (8 atoms): 8 s on 16 vCPUs (Intel Xeon).", "melt, quench and vibrations of the glass with PET-MAD, 6 runs (105 atoms): 1,960 to 2,184 s each on 4 vCPUs (AMD EPYC).", "r²SCAN relaxation of the glass in our DFT code, 6 runs (105 atoms): 187 to 581 s each on 16 vCPUs (AMD EPYC, Intel Xeon).", "levels of the glass in our DFT code, once with HSE06 and twice with dielectric-dependent PBE0, 6 runs (105 atoms): 316 to 490 s each on 16 vCPUs (AMD EPYC).", "melt and quench of the insulator on the channel with PET-MAD, 10 runs (279 atoms): 527 to 1,954 s each on 16 vCPUs (AMD EPYC, Intel Xeon).", "r²SCAN relaxation of the stack in our DFT code, 10 runs (375 atoms): 231 to 490 s each on 16 vCPUs (Intel Xeon)."]}